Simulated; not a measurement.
{"formula": "Mn3In2O8", "space_group": "C2/m", "property": "lattice thermal conductivity", "of": {"temperature_K": 300}, "method": {"name": "harmonic phonons by finite displacements in r²SCAN+U", "program": "Our DFT code for the forces and phonopy 4.13 for the interpolation, with our own scripts for the force constants and sums", "known_error": "In our tests of r²SCAN, 11 of 136 crystals with a measured structure had an imaginary mode, and in 7 crystals whose lowest mode was at 20i to 73i cm⁻¹, VASP's lay within 9 cm⁻¹ of it."}, "notes": ["The electrons are smeared by 0.15 eV, which weakens any anomaly that comes from the Fermi surface.", "r²SCAN can invent an imaginary mode in a magnetic metal: in our test it gave a stable ferromagnet (hcp Co) a large one, in two programs.", "The k-points can move a metal's low modes far: in our tests a denser mesh raised one by half in one metal, and made a large imaginary one real in another.", "The remaining notes are on the crystal's structure and ground state.", "r²SCAN+U can choose the wrong magnetic order, or give one to a crystal that really has none."], "caution": "Some of these results are doubtful; see the notes after them.", "structure": {"cell": {"a": 10.628, "b": 6.017, "c": 4.926, "beta": 109.64}, "sites": [["Mn", "2a", 0, 0, 0], ["Mn", "4h", 0, 0.2572, 0.5], ["In", "4i", 0.2789, 0, 0.847], ["O", "4i", 0.1004, 0, 0.3999], ["O", "4i", 0.4007, 0, 0.592], ["O", "8j", 0.1195, 0.228, 0.8826]], "relaxed_in": "r²SCAN+U (U = 1.7 eV on Mn)", "starting_structure": "a calculated one from the Alexandria database"}, "values": {"conductivity_W_per_m_K": null}, "ground_state": {"method": "r²SCAN+U", "program": "our DFT code", "energy_above_hull_meV_per_atom": 60, "magnetic_order": "ferrimagnetic", "kind_of_order_is_decided_in_this_method": false}, "notes_on_the_results": {"notes": ["No conductivity was calculated, since the Boltzmann equation needs every phonon to be real.", "The imaginary modes weren't calculated again with more k-points, although too few can make one where the bands are steep.", "There are imaginary modes at 6 of the 6 wavevectors that were calculated. The lowest calculated mode is 715i cm⁻¹ at Γ. It has 100% of its kinetic energy on O, and moves the atoms mostly along b. O moves furthest. So the crystal, as calculated, would distort at 0 K.", "With a Hubbard U, so large an imaginary mode probably means that the electrons' calculated state is itself unstable, or nearly so, to an order of charges or orbitals that its cell or symmetry leaves out. It then doesn't show that the real crystal distorts. So none of its frequencies counts as a value.", "The remaining notes are on the crystal's structure and ground state.", "Started from a learned potential's guess instead, DFT relaxes the crystal into another form, with space group C2/m and 12.04 Å³ per atom, which is 20 meV per atom lower, and which the energy above the hull doesn't count.", "The magnetic order is undecided, since the lowest states are too close to rank with confidence.", "The crystal comes out as a metal with its U, which suits insulators: a U favours moments, and an order of charges or orbitals that would open a gap can be missed."]}, "run_times": {"this_property": ["Our DFT code, r²SCAN+U single point, 106 runs (spin-polarised): from 16 s (13 atoms, 288 k-points) to 1.8 min (26 atoms, 144 k-points) on 16 vCPUs (AMD EPYC), summing to 1.7 h.", "phonopy, phonon spectrum and thermal properties from given force constants (13 atoms): 2 s on 4 vCPUs (AMD EPYC).", "phonopy, phonon density of states from given force constants (13 atoms): 2 s on 4 vCPUs (AMD EPYC).", "Together these used 28 vCPU-hours."]}}